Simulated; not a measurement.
{"series": "C_Se in monolayer WSe₂", "what_changes": "the biaxial strain", "about": "These values are gathered from the members' own records, and the series may have further members that aren't given here. A pair of members is compared in the methods that have both. The methods disagree on it if two put it in opposite orders, each by more than any stated margin, and it's otherwise too close to tell if one is within that margin. Signs are counted likewise. A percentage is null where the mean size is within the margin. Agreement between methods doesn't show that they're right.", "quantities": [{"quantity": "the neutral defect's formation energy, with every element from its own phase, in eV", "methods_and_checks": ["Plane-wave DFT, of single defects or pairs in free-standing monolayers, in cells of 72 to 252 sites at Γ, with no spin–orbit coupling. Each charge's lowest shape and spin was searched for, and charged cells are corrected to a lone defect. HSE06, r²SCAN+rVV10 and rev-vdW-DF2 are relaxed on their own lattices. The screened hybrid, whose exact exchange follows the sheet's screening, is a single point on HSE06's structure. X_Y is X on a site of Y, v a vacancy, ad an adatom and i an interstitial. The levels missed their lab check, by about 15% of the gap against 12 that were measured on substrates, and ordered those no better than chance. HSE06's type of doping was right in 24 of 26 cases. No formation energy was checked against a measurement."], "members": [{"member": "-2%", "HSE06": 3.23, "r²SCAN+rVV10": 3.01, "rev-vdW-DF2": 2.82}, {"member": "0%", "HSE06": 3.31, "r²SCAN+rVV10": 3.11, "rev-vdW-DF2": 2.91}, {"member": "+2%", "HSE06": 3.39, "r²SCAN+rVV10": 3.19, "rev-vdW-DF2": 2.98}, {"member": "+4%", "HSE06": 3.45, "r²SCAN+rVV10": 3.26, "rev-vdW-DF2": 3.04}], "agreement": {"margin": 0.1, "all methods": {"on_each_member's_sign": {"agree": 4, "disagree": 0}, "on_each_pair's_order": {"agree": 3, "disagree": 0, "too_close_to_tell": 3}}, "r²SCAN+rVV10 against HSE06": {"on_each_member's_sign": {"agree": 4, "disagree": 0}, "on_each_pair's_order": {"agree": 3, "disagree": 0, "too_close_to_tell": 3}, "mean_difference": -0.203, "mean_absolute_difference_as_percent_of_the_mean_size": 6.1, "mean_absolute_difference_in_changes_between_members_as_percent_of_their_mean_size": 12.2}, "rev-vdW-DF2 against HSE06": {"on_each_member's_sign": {"agree": 4, "disagree": 0}, "on_each_pair's_order": {"agree": 3, "disagree": 0, "too_close_to_tell": 3}, "mean_difference": -0.408, "mean_absolute_difference_as_percent_of_the_mean_size": 12.2, "mean_absolute_difference_in_changes_between_members_as_percent_of_their_mean_size": 4.1}}}, {"quantity": "the (0/-1) level, in eV above the middle of each method's own gap", "methods_and_checks": ["Plane-wave DFT, of single defects or pairs in free-standing monolayers, in cells of 72 to 252 sites at Γ, with no spin–orbit coupling. Each charge's lowest shape and spin was searched for, and charged cells are corrected to a lone defect. HSE06, r²SCAN+rVV10 and rev-vdW-DF2 are relaxed on their own lattices. The screened hybrid, whose exact exchange follows the sheet's screening, is a single point on HSE06's structure. X_Y is X on a site of Y, v a vacancy, ad an adatom and i an interstitial. The levels missed their lab check, by about 15% of the gap against 12 that were measured on substrates, and ordered those no better than chance. HSE06's type of doping was right in 24 of 26 cases. No formation energy was checked against a measurement."], "members": [{"member": "-2%", "note": "HSE06's gap is 2.15 eV.", "HSE06": 0.12, "screened hybrid": 0.09, "r²SCAN+rVV10": 0.13, "rev-vdW-DF2": 0.23}, {"member": "0%", "note": "HSE06's gap is 2.08 eV.", "HSE06": 0.23, "screened hybrid": 0.21, "r²SCAN+rVV10": 0.25, "rev-vdW-DF2": 0.28}, {"member": "+2%", "note": "HSE06's gap is 1.79 eV.", "HSE06": 0.46, "screened hybrid": 0.43, "r²SCAN+rVV10": 0.46, "rev-vdW-DF2": 0.48}, {"member": "+4%", "note": "HSE06's gap is 1.49 eV.", "HSE06": 0.63, "screened hybrid": 0.59, "r²SCAN+rVV10": 0.57, "rev-vdW-DF2": 0.6}], "agreement": {"margin": 0.1, "all methods": {"on_each_member's_sign": {"agree": 3, "disagree": 0, "too_close_to_tell": 1}, "on_each_pair's_order": {"agree": 5, "disagree": 0, "too_close_to_tell": 1}}, "screened hybrid against HSE06": {"on_each_member's_sign": {"agree": 3, "disagree": 0, "too_close_to_tell": 1}, "on_each_pair's_order": {"agree": 6, "disagree": 0}, "mean_difference": -0.03, "mean_absolute_difference_as_percent_of_the_mean_size": 8.3, "mean_absolute_difference_in_changes_between_members_as_percent_of_their_mean_size": 3.4}, "r²SCAN+rVV10 against HSE06": {"on_each_member's_sign": {"agree": 4, "disagree": 0}, "on_each_pair's_order": {"agree": 6, "disagree": 0}, "mean_difference": -0.0075, "mean_absolute_difference_as_percent_of_the_mean_size": 6.3, "mean_absolute_difference_in_changes_between_members_as_percent_of_their_mean_size": 14.2}, "rev-vdW-DF2 against HSE06": {"on_each_member's_sign": {"agree": 4, "disagree": 0}, "on_each_pair's_order": {"agree": 5, "disagree": 0, "too_close_to_tell": 1}, "mean_difference": 0.0375, "mean_absolute_difference_as_percent_of_the_mean_size": 14.6, "mean_absolute_difference_in_changes_between_members_as_percent_of_their_mean_size": 25.6}}}]}